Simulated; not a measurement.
{"material": "amorphous Ta₄₁Zr₃₅Ti₂₄ oxide", "family": "optical oxide films and glasses", "design": {"base": "Ta", "second": "Zr", "second_percent": 35, "third": "Ti", "third_percent": 24, "fourth": null, "fourth_percent": 0}, "nominal_atomic_percent": {"O": 68.8, "Ta": 12.79, "Ti": 7.49, "Zr": 10.92}, "method": "One cell of this glass, which learned potentials quenched from the melt and DFT then relaxed. One cell's values scatter about the glass's. Springs kept the hot anions from pairing. So fast a quench leaves more disorder than a real glass has, and the composition may really crystallise or unmix. VASP then calculated the cells in r²SCAN+rVV10 at one k-point, without spin. A cell counts as relaxed if no force is over 0.15 eV/Å. A learned potential proposes how the ions follow a strain or a field, and directions in which it slides are pinned. That can leave one cell's modulus a fifth too high. The moduli are Voigt's averages, an upper bound. Neighbours are counted within 1.32 times the cation's usual distance to its three nearest anions, and their means are over the cations. The mean bond length averages each kind of bond's median. The formation energy is from the elements' crystals and molecules, whose runs had their own cutoff and k-meshes, with no correction. The electrons' responses are plain r²SCAN's. The spectrum is of independent electrons on a finer mesh, with the empty bands raised by HSE06's shift. Tauc's line is fitted where α is 30,000 to 200,000 per cm, and no gap is given where it ends well below the cells' lowest transitions. The index is at 633 nm, from ε∞ in a finite field, with that spectrum's dispersion.", "check_against_measurements": {"summary": "Against measurements on dense films and bulk glasses of oxides and oxynitrides, this method's mean error, and its root-mean-square error in a change, were: density 1% low and 5% (45 cases); Young's modulus 18% low and 21% (29 cases); index 1% high and 3% (34 cases); dielectric constant κ 3% low and 37% (76 cases); Tauc gap 13% low and 23% (31 cases, and 1 with no value). Over amorphous materials of all sorts, they were 1% high and 2% for 50 bond lengths, and 1% high and 13% for 53 coordination numbers. No formation energy or thermal conductivity was compared.", "properties": {"density": {"bar": "met", "least_change_taken_as_resolved": "12%"}, "Young's modulus": {"bar": "missed, with an error in a change of 21% (23% among films), against a bar of 11% and 64% for predicting no change", "least_change_taken_as_resolved": "26%"}, "refractive index": {"bar": "missed, with an error in a change of 4.1% among films, against a bar of 3.5% and 19% for predicting no change", "least_change_taken_as_resolved": "7%"}, "dielectric constant κ": {"bar": "missed, with an error in a change of 37% (45% among films), against a bar of 15% and 90% for predicting no change", "least_change_taken_as_resolved": "57%"}, "Tauc gap": {"bar": "missed, with an error in a change of 23%, against a bar of 9% and 39% for predicting no change", "least_change_taken_as_resolved": "26%"}, "mean bond length": {"bar": "missed, with an error in a change of 2.7% among films, against a bar of 2% and 22% for predicting no change", "least_change_taken_as_resolved": "4%"}, "mean coordination number": {"bar": "missed, with an error in a change of 13% (15% among films), against a bar of 10% and 69% for predicting no change", "least_change_taken_as_resolved": "17%"}}}, "known_limit": "In the comparison with measurements, five of nine films with much La or Zr had a calculated κ of 1.6 to 1.8 times the measured one, though two of LaLuO₃ had a third too little. So a rise in κ that comes from adding either may not be real.", "atoms_in_the_cell": {"O": 68, "Ta": 12, "Ti": 8, "Zr": 11}, "density_g_per_cm3": 6.146, "youngs_modulus_gpa": 119.337, "mean_coordination": 6.065, "mean_bond_length_angstrom": 2.035, "formation_energy_ev_per_atom": -3.324, "bulk_modulus_gpa": 107.141, "shear_modulus_gpa": 45.397, "failures": [], "structure_from_the_learned_potential": {"cubic_cell_side_angstrom": 10.781, "positions_angstrom": {"O": [[6.807, 5.104, 1.843], [1.94, 7.283, 7.303], [7.836, 7.505, 5.363], [5.666, 6.961, 7.313], [9.246, 2.158, 6.553], [3.717, 1.046, 9.165], [3.96, 5.259, 8.213], [0.016, 7.587, 4.838], [7.602, 2.678, 0.973], [2.121, 5.455, 0.358], [7.208, 3.143, 3.575], [9.232, 4.111, 10.183], [8.133, 6.654, 0.039], [4.197, 8.997, 6.882], [9.616, 1.448, 2.107], [10.38, 8.778, 0.5], [5.139, 1.66, 3.652], [6.426, 0.771, 9.527], [0.143, 9.598, 3.079], [0.293, 6.605, 2.135], [1.488, 9.811, 6.396], [10.745, 8.907, 8.572], [10.661, 6.469, 9.828], [2.578, 0.85, 4.409], [0.813, 0.132, 10.352], [4.085, 0.764, 6.744], [4.537, 6.686, 1.803], [4.895, 4.328, 0.425], [0.059, 4.118, 7.973], [6.937, 1.403, 5.873], [7.516, 10.152, 1.743], [1.588, 2.183, 7.04], [4.486, 6.684, 10.145], [9.201, 1.26, 10.346], [6.484, 5.197, 9.482], [2.651, 8.84, 4.348], [9.31, 0.261, 8.088], [5.447, 3.259, 7.416], [7.146, 9.566, 4.205], [4.806, 9.43, 2.256], [6.845, 9.923, 7.054], [8.08, 5.014, 7.685], [6.681, 4.822, 5.765], [5.805, 1.021, 1.39], [2.258, 6.235, 3.756], [9.455, 9.31, 6.251], [6.284, 8.084, 0.58], [0.224, 2.2, 4.541], [10.642, 4.711, 5.439], [0.872, 2.696, 0.149], [9.901, 6.662, 7.257], [10.006, 4.003, 2.066], [5.012, 6.986, 4.576], [8.613, 7.858, 2.56], [3.576, 2.338, 1.693], [2.918, 3.273, 9.544], [4.883, 10.049, 4.715], [2.985, 10.336, 0.601], [9.238, 0.238, 4.564], [4.594, 9.088, 9.416], [2.337, 7.906, 10.027], [2.084, 8.305, 1.7], [3.748, 3.073, 5.465], [8.271, 9.778, 10.211], [1.339, 0.814, 2.072], [4.621, 4.17, 3.378], [8.933, 5.408, 3.802], [1.816, 3.678, 3.27]], "Ta": [[0.068, 2.962, 6.283], [6.006, 5.108, 7.662], [8.306, 8.37, 0.831], [5.881, 10.576, 3.094], [1.052, 7.021, 0.369], [8.427, 0.259, 6.445], [0.388, 8.29, 6.872], [3.169, 2.472, 3.692], [9.903, 2.744, 0.544], [9.688, 5.266, 8.756], [6.18, 6.144, 0.327], [7.43, 0.746, 0.281]], "Ti": [[4.118, 6.019, 3.412], [3.536, 4.867, 10.124], [1.421, 7.982, 3.539], [8.217, 4.271, 2.643], [10.025, 10.244, 9.561], [3.106, 10.255, 5.592], [10.644, 0.834, 3.385], [1.18, 10.015, 1.207]], "Zr": [[9.162, 8.916, 4.206], [2.577, 1.52, 0.063], [5.649, 3.035, 1.88], [5.158, 10.565, 8.227], [3.708, 7.489, 8.248], [5.904, 2.925, 5.282], [0.412, 5.075, 3.46], [4.05, 8.518, 0.579], [8.659, 5.82, 5.796], [5.936, 8.468, 5.635], [3.454, 2.5, 7.646]]}}, "structure_relaxed_by_dft": {"cubic_cell_side_angstrom": 10.787, "positions_angstrom": {"O": [[6.826, 5.094, 1.839], [1.934, 7.285, 7.308], [7.841, 7.506, 5.346], [5.663, 6.97, 7.305], [9.234, 2.153, 6.541], [3.719, 1.046, 9.167], [3.957, 5.29, 8.217], [0.03, 7.598, 4.842], [7.612, 2.657, 0.971], [2.13, 5.47, 0.362], [7.205, 3.139, 3.575], [9.227, 4.117, 10.216], [8.138, 6.646, 0.001], [4.194, 9.008, 6.89], [9.658, 1.43, 2.113], [10.401, 8.77, 0.502], [5.129, 1.654, 3.65], [6.433, 0.765, 9.524], [0.162, 9.604, 3.077], [0.305, 6.601, 2.138], [1.478, 9.807, 6.387], [10.765, 8.928, 8.582], [10.676, 6.473, 9.83], [2.553, 0.836, 4.42], [0.819, 0.145, 10.373], [4.07, 0.76, 6.74], [4.557, 6.679, 1.812], [4.891, 4.34, 0.454], [10.783, 4.118, 7.985], [6.928, 1.397, 5.859], [7.525, 10.142, 1.732], [1.566, 2.19, 7.038], [4.489, 6.688, 10.158], [9.216, 1.253, 10.358], [6.453, 5.173, 9.493], [2.669, 8.85, 4.342], [9.302, 0.257, 8.088], [5.418, 3.268, 7.399], [7.172, 9.61, 4.23], [4.815, 9.426, 2.257], [6.845, 9.923, 7.055], [8.05, 5.074, 7.711], [6.693, 4.814, 5.772], [5.816, 1.01, 1.402], [2.272, 6.25, 3.751], [9.45, 9.3, 6.258], [6.3, 8.076, 0.584], [0.22, 2.247, 4.528], [10.653, 4.734, 5.453], [0.873, 2.709, 0.17], [9.9, 6.674, 7.266], [10.008, 3.993, 2.099], [5.012, 6.995, 4.569], [8.627, 7.868, 2.555], [3.594, 2.334, 1.683], [2.927, 3.283, 9.537], [4.89, 10.054, 4.723], [2.995, 10.34, 0.594], [9.282, 0.237, 4.575], [4.608, 9.089, 9.429], [2.343, 7.913, 10.035], [2.096, 8.308, 1.699], [3.735, 3.06, 5.448], [8.289, 9.774, 10.208], [1.388, 0.82, 2.083], [4.639, 4.162, 3.389], [8.947, 5.434, 3.811], [1.845, 3.7, 3.249]], "Ta": [[0.048, 2.984, 6.303], [5.992, 5.115, 7.662], [8.318, 8.364, 0.816], [5.887, 10.58, 3.1], [1.045, 7.045, 0.373], [8.421, 0.255, 6.433], [0.375, 8.281, 6.88], [3.158, 2.45, 3.672], [9.901, 2.741, 0.562], [9.651, 5.289, 8.793], [6.178, 6.133, 0.329], [7.434, 0.732, 0.273]], "Ti": [[4.123, 6.003, 3.418], [3.532, 4.874, 10.14], [1.434, 8.001, 3.539], [8.227, 4.287, 2.674], [10.031, 10.266, 9.562], [3.099, 10.255, 5.6], [10.693, 0.846, 3.404], [1.202, 10.03, 1.212]], "Zr": [[9.176, 8.928, 4.203], [2.576, 1.527, 0.062], [5.667, 3.031, 1.88], [5.15, 10.566, 8.229], [3.702, 7.494, 8.257], [5.888, 2.928, 5.277], [0.426, 5.076, 3.47], [4.064, 8.515, 0.586], [8.659, 5.831, 5.807], [5.943, 8.475, 5.64], [3.439, 2.496, 7.638]]}}, "run_times": ["melt and quench on the learned potential PET-MAD-S 1.6 (with VASP's single points, to correct its pressure), 6 runs (96 to 103 atoms): 5,354 to 9,080 s each on 4 vCPUs (AMD EPYC).", "r²SCAN+rVV10 relaxation in VASP, 6 runs (96 to 103 atoms): 477 to 927 s each on 16 vCPUs (AMD EPYC, Intel Xeon).", "r²SCAN response to a field in VASP, 4 runs (96 to 103 atoms): 998 to 2,627 s each on 16 vCPUs (AMD EPYC, Intel Xeon).", "r²SCAN+rVV10 force constants in VASP, 4 runs (96 to 103 atoms): 620 to 1,228 s each on 16 vCPUs (AMD EPYC).", "r²SCAN+rVV10 elastic constants in VASP, 6 runs (96 to 103 atoms): 861 to 1,624 s each on 16 vCPUs (AMD EPYC, Intel Xeon).", "HSE06 levels in VASP, 4 runs (96 to 103 atoms): 220 to 349 s each on 16 vCPUs (AMD EPYC).", "r²SCAN optical spectrum in VASP, 4 runs (96 to 103 atoms): 847 to 1,510 s each on 16 vCPUs (AMD EPYC)."]}